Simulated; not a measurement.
{"material": "amorphous Mg₀.₈Ti₀.₂O₁.₀₃N₀.₁₁ on InP", "family": "amorphous insulators on silicon, germanium and other cubic channels", "design": {"channel": "InP", "host": "Mg", "guest": "Ti", "share": 0.2, "nitrogen": 0.1}, "what": "one periodic stack of amorphous Mg₀.₈Ti₀.₂O₁.₀₃N₀.₁₁ and InP(001), with two interfaces", "formula": "In48Mg64Ti16N10O93P40", "method": "A stack is periodic, with two abrupt interfaces on InP(001), and has no native oxide, interlayer, hydrogen or fixed charge. Both of the channel's faces end in In. The insulator has just enough extra anions to take the electrons of the faces' cut bonds. The insulator was melted and quenched between the faces by the learned potential PET-MAD, with every mass set to 25 u, under restraints that keep the channel whole, its back bonds free of anions, the anions apart and the film unpolarised. Then r²SCAN relaxed it for up to about eight steps at one k-point, with the channel's inner planes held, and lined up the two sides by the potentials at their atoms. The insulator's edges are medians over 6 cells of the glass alone, which PET-MAD quenched and r²SCAN relaxed. They are from PBE0 with 1/ε∞ of exact exchange, in one snapshot of PET-MAD's zero-point and 300 K vibrations. The channel's edges are HSE06's at r²SCAN's lattice, with the valence edge raised as spin–orbit coupling raises r²SCAN's. The code is our DFT code, but for the channel's lattice and spin–orbit shift and the glass's ε∞, which are VASP's.", "check_against_measurements": {"summary": "This method failed its check, against internal photoemission from one group on 12 channels and photoemission from seven groups on silicon. Between channels, a change in the insulator's conduction edge over the channel's valence edge was 0.68 eV off (root mean square), where 0.5 was allowed and predicting no change gives 0.70. A change of insulator was 0.69 eV off for electrons, against 0.64, and 0.87 for holes, against 0.92. Without silica, both were about twice as far off as predicting no change. Against internal photoemission, the conduction edges of insulators other than silica lay 0.5 eV too low on silicon, on average, and 0.5 eV too high on germanium. Barriers for holes were 0.7 eV too high on average, and Al₂O₃'s and HfO₂'s on silicon 0.9 to 2.3 eV too high. Nine of the alloy channels weren't compared, SiGe among them. The channel's gap, which the barrier for electrons subtracts, is unchecked, as are the density, the permittivity and the bonds.", "properties": {}}, "caveats": ["The potential feels no long-range field, and it sets where the ions near the interface end up, and so the interface's dipole. Melting eight pairs again in r²SCAN moved their mean barriers by up to 0.7 eV, and the standard errors leave that out.", "A stack has a gap if r²SCAN gives it over 0.3 eV at its one k-point. The others are averaged in, and the mean is unsound if they are the majority.", "By our own rule, a cell is partly crystallised if its cations' strongest Bragg peak is over half a perfect crystal's. Glassy ones have 0.15 to 0.4 of it, and some lie between.", "The hybrid's gaps of these glasses can miss those of real films by about 2 eV either way. Silica's is 9.9 eV against a measured 8.9 (Afanas'ev and Stesmans, 2000)."], "this_stack": {"electron_barrier_ev": 1.825, "hole_barrier_ev": 2.155, "r2scan_gap_at_one_k_point_ev": 1.688}, "mean_of_all_stacks": {"electron_barrier_ev": 2.229, "hole_barrier_ev": 1.75, "percent_with_a_gap": 100.0}, "partly_crystallised": false, "strongest_bragg_peak_of_the_cations": 0.309, "mean_atom_of_the_channel_faces": {"bonds_to_insulator_anions": 2.125, "bonds_to_insulator_cations": 0.562, "bonds_along_the_face": 0.0, "share_with_under_four_bonds": 0.125}, "largest_force_left_ev_angstrom": 0.25, "quench_ps": 15.0, "structure_from_learned_potential": {"lattice_angstrom": [[11.81, 0.0, 0.0], [0.0, 11.81, 0.0], [0.0, 0.0, 32.425]], "sites_fractional": [["In", 0.9736, 0.9685, 0.4367], ["In", 0.2464, 0.266, 0.4474], ["In", 0.9728, 0.5163, 0.441], ["In", 0.2906, 0.7559, 0.4569], ["In", 0.4392, 0.0028, 0.4729], ["In", 0.7639, 0.2585, 0.4656], ["In", 0.5319, 0.542, 0.4738], ["In", 0.7303, 0.7589, 0.4514], ["P", 0.1247, 0.3939, 0.4065], ["P", 0.3733, 0.1271, 0.4114], ["P", 0.1395, 0.8658, 0.4091], ["P", 0.3956, 0.6203, 0.4126], ["P", 0.6211, 0.3813, 0.4214], ["P", 0.87, 0.1329, 0.4089], ["P", 0.6032, 0.8963, 0.4128], ["P", 0.8553, 0.6483, 0.4014], ["In", 0.0009, 0.2529, 0.3643], ["In", 0.2518, 0.0031, 0.3633], ["In", 0.0052, 0.7543, 0.3611], ["In", 0.2626, 0.5098, 0.3638], ["In", 0.5061, 0.2566, 0.3678], ["In", 0.7428, 0.9976, 0.3655], ["In", 0.5058, 0.7562, 0.3651], ["In", 0.7393, 0.4924, 0.3658], ["P", 0.125, 0.125, 0.3187], ["P", 0.375, 0.375, 0.3187], ["P", 0.125, 0.625, 0.3187], ["P", 0.375, 0.875, 0.3187], ["P", 0.625, 0.125, 0.3187], ["P", 0.875, 0.375, 0.3187], ["P", 0.625, 0.625, 0.3187], ["P", 0.875, 0.875, 0.3187], ["In", 0.0, 0.0, 0.2732], ["In", 0.25, 0.25, 0.2732], ["In", 0.0, 0.5, 0.2732], ["In", 0.25, 0.75, 0.2732], ["In", 0.5, 0.0, 0.2732], ["In", 0.75, 0.25, 0.2732], ["In", 0.5, 0.5, 0.2732], ["In", 0.75, 0.75, 0.2732], ["P", 0.125, 0.375, 0.2276], ["P", 0.375, 0.125, 0.2276], ["P", 0.125, 0.875, 0.2276], ["P", 0.375, 0.625, 0.2276], ["P", 0.625, 0.375, 0.2276], ["P", 0.875, 0.125, 0.2276], ["P", 0.625, 0.875, 0.2276], ["P", 0.875, 0.625, 0.2276], ["In", 0.0, 0.25, 0.1821], ["In", 0.25, 0.0, 0.1821], ["In", 0.0, 0.75, 0.1821], ["In", 0.25, 0.5, 0.1821], ["In", 0.5, 0.25, 0.1821], ["In", 0.75, 0.0, 0.1821], ["In", 0.5, 0.75, 0.1821], ["In", 0.75, 0.5, 0.1821], ["P", 0.125, 0.125, 0.1366], ["P", 0.375, 0.375, 0.1366], ["P", 0.125, 0.625, 0.1366], ["P", 0.375, 0.875, 0.1366], ["P", 0.625, 0.125, 0.1366], ["P", 0.875, 0.375, 0.1366], ["P", 0.625, 0.625, 0.1366], ["P", 0.875, 0.875, 0.1366], ["In", 0.0012, 0.0018, 0.0883], ["In", 0.2523, 0.244, 0.0909], ["In", 0.0112, 0.495, 0.0908], ["In", 0.2533, 0.7419, 0.0894], ["In", 0.5111, 0.989, 0.093], ["In", 0.7515, 0.2493, 0.0901], ["In", 0.5056, 0.4955, 0.0904], ["In", 0.75, 0.7528, 0.0905], ["P", 0.1476, 0.3784, 0.0429], ["P", 0.3787, 0.1046, 0.0488], ["P", 0.1262, 0.8676, 0.042], ["P", 0.3828, 0.616, 0.0424], ["P", 0.633, 0.375, 0.0418], ["P", 0.8797, 0.1356, 0.0412], ["P", 0.6401, 0.8891, 0.043], ["P", 0.8857, 0.627, 0.0499], ["In", 0.9951, 0.2833, 0.0002], ["In", 0.2933, 0.951, 0.0026], ["In", 0.9745, 0.7644, 0.9986], ["In", 0.3107, 0.4517, 0.9921], ["In", 0.5112, 0.2238, 0.0071], ["In", 0.763, 0.0225, 0.9871], ["In", 0.5371, 0.7325, 0.0056], ["In", 0.7716, 0.5122, 0.9993], ["O", 0.2534, 0.1261, 0.6507], ["Ti", 0.9947, 0.0634, 0.7623], ["O", 0.0228, 0.0439, 0.6469], ["Mg", 0.9139, 0.8071, 0.759], ["O", 0.1305, 0.1391, 0.5621], ["O", 0.3643, 0.4992, 0.8571], ["Mg", 0.7984, 0.5375, 0.6303], ["O", 0.3373, 0.6396, 0.7367], ["Mg", 0.593, 0.9335, 0.6061], ["Mg", 0.847, 0.4796, 0.7559], ["Ti", 0.786, 0.7694, 0.6513], ["O", 0.6055, 0.2915, 0.7188], ["Mg", 0.8746, 0.2767, 0.8191], ["N", 0.4201, 0.8349, 0.4966], ["O", 0.0338, 0.362, 0.5501], ["O", 0.9599, 0.4828, 0.6483], ["Mg", 0.5314, 0.3907, 0.6131], ["O", 0.914, 0.4234, 0.97], ["Mg", 0.5458, 0.0342, 0.9191], ["O", 0.0753, 0.5999, 0.578], ["O", 0.9578, 0.4187, 0.7968], ["Mg", 0.2438, 0.8594, 0.5384], ["Mg", 0.1607, 0.2119, 0.8424], ["O", 0.2641, 0.271, 0.5086], ["O", 0.8615, 0.8666, 0.7041], ["Ti", 0.7645, 0.9933, 0.5108], ["Mg", 0.9584, 0.2001, 0.5569], ["Mg", 0.7495, 0.2069, 0.7358], ["Ti", 0.0162, 0.4687, 0.5929], ["O", 0.5827, 0.0986, 0.6027], ["Ti", 0.0191, 0.6357, 0.7019], ["Mg", 0.0419, 0.6796, 0.5254], ["Mg", 0.3749, 0.6016, 0.5638], ["O", 0.8175, 0.2832, 0.8764], ["Ti", 0.5094, 0.5596, 0.8477], ["O", 0.3772, 0.2894, 0.968], ["Mg", 0.2369, 0.4387, 0.8931], ["O", 0.0071, 0.9292, 0.7918], ["Mg", 0.3991, 0.1349, 0.8607], ["N", 0.2989, 0.2743, 0.8799], ["Mg", 0.7417, 0.4318, 0.8745], ["O", 0.3608, 0.8681, 0.7241], ["Mg", 0.4974, 0.8047, 0.8998], ["O", 0.3773, 0.1054, 0.732], ["Mg", 0.6177, 0.2001, 0.6511], ["Mg", 0.0898, 0.0397, 0.925], ["O", 0.821, 0.2735, 0.5284], ["O", 0.0883, 0.7524, 0.7312], ["Mg", 0.3, 0.2881, 0.6393], ["O", 0.0705, 0.4693, 0.88], ["Mg", 0.6424, 0.1604, 0.8345], ["O", 0.1732, 0.6097, 0.6665], ["O", 0.174, 0.7445, 0.5018], ["Ti", 0.2788, 0.1076, 0.5379], ["O", 0.519, 0.4932, 0.6928], ["Mg", 0.1815, 0.3016, 0.5631], ["O", 0.8829, 0.2385, 0.6113], ["O", 0.6308, 0.8919, 0.922], ["O", 0.2449, 0.061, 0.8228], ["O", 0.8188, 0.359, 0.7158], ["O", 0.154, 0.3881, 0.6172], ["O", 0.0905, 0.8778, 0.5765], ["Mg", 0.8285, 0.7097, 0.8391], ["Ti", 0.6657, 0.4255, 0.6956], ["Mg", 0.4658, 0.3334, 0.9144], ["Mg", 0.3085, 0.0013, 0.688], ["O", 0.8614, 0.0749, 0.7372], ["N", 0.671, 0.6462, 0.9726], ["O", 0.6127, 0.126, 0.9677], ["O", 0.8533, 0.8728, 0.9735], ["O", 0.8391, 0.9019, 0.4708], ["Ti", 0.1439, 0.4376, 0.6748], ["O", 0.7396, 0.6366, 0.6795], ["O", 0.7473, 0.1113, 0.6717], ["Mg", 0.9028, 0.3268, 0.6646], ["O", 0.5498, 0.1837, 0.8886], ["Mg", 0.9057, 0.415, 0.517], ["Mg", 0.3761, 0.5578, 0.6667], ["Mg", 0.4129, 0.1101, 0.6161], ["N", 0.6281, 0.0078, 0.7409], ["Ti", 0.7398, 0.9772, 0.7014], ["O", 0.464, 0.2661, 0.6508], ["O", 0.8534, 0.5468, 0.8528], ["O", 0.4765, 0.9103, 0.7949], ["Mg", 0.322, 0.6492, 0.9393], ["Mg", 0.8691, 0.0822, 0.63], ["Mg", 0.5111, 0.8447, 0.69], ["O", 0.7671, 0.7769, 0.7876], ["O", 0.0867, 0.4987, 0.7278], ["O", 0.4137, 0.968, 0.8842], ["Mg", 0.9339, 0.198, 0.9061], ["O", 0.0045, 0.1927, 0.7929], ["O", 0.9725, 0.7217, 0.6556], ["O", 0.4233, 0.5129, 0.9445], ["Mg", 0.0324, 0.5216, 0.9399], ["O", 0.9033, 0.7687, 0.5431], ["N", 0.6541, 0.9198, 0.5387], ["Mg", 0.3421, 0.9224, 0.8308], ["Mg", 0.2473, 0.7471, 0.6989], ["O", 0.8381, 0.808, 0.8868], ["O", 0.4874, 0.1566, 0.8062], ["O", 0.5099, 0.7813, 0.5821], ["O", 0.1178, 0.8966, 0.893], ["O", 0.0035, 0.7007, 0.833], ["Mg", 0.7954, 0.6402, 0.5456], ["O", 0.8671, 0.9004, 0.6197], ["Ti", 0.3446, 0.8377, 0.6221], ["O", 0.2831, 0.7347, 0.5822], ["Mg", 0.0092, 0.8874, 0.6673], ["Mg", 0.7495, 0.7756, 0.939], ["Mg", 0.2483, 0.5006, 0.7541], ["Mg", 0.59, 0.1538, 0.546], ["Mg", 0.1084, 0.1515, 0.6787], ["O", 0.8987, 0.634, 0.739], ["O", 0.0562, 0.2999, 0.694], ["Mg", 0.3494, 0.357, 0.8187], ["O", 0.2757, 0.7916, 0.8032], ["N", 0.2122, 0.8633, 0.6517], ["O", 0.4179, 0.4925, 0.5191], ["O", 0.0469, 0.1181, 0.8727], ["Mg", 0.441, 0.3361, 0.7098], ["O", 0.8521, 0.4873, 0.5732], ["O", 0.8121, 0.0922, 0.9269], ["O", 0.336, 0.2459, 0.581], ["O", 0.4187, 0.7271, 0.6574], ["Mg", 0.6941, 0.2283, 0.921], ["O", 0.335, 0.7406, 0.8887], ["Mg", 0.714, 0.6771, 0.7399], ["Mg", 0.0946, 0.9832, 0.8413], ["O", 0.634, 0.3916, 0.9222], ["O", 0.3101, 0.9878, 0.5783], ["Mg", 0.2983, 0.6521, 0.8378], ["O", 0.4534, 0.5366, 0.6107], ["O", 0.3762, 0.8173, 0.9657], ["Mg", 0.767, 0.9584, 0.8887], ["N", 0.6672, 0.8689, 0.662], ["Ti", 0.4899, 0.0502, 0.7648], ["Mg", 0.1591, 0.02, 0.61], ["Mg", 0.1347, 0.7164, 0.6168], ["Ti", 0.9405, 0.8926, 0.5701], ["O", 0.6063, 0.4465, 0.8368], ["O", 0.0055, 0.6828, 0.9435], ["O", 0.2019, 0.5217, 0.9459], ["O", 0.8892, 0.032, 0.5467], ["O", 0.6774, 0.5128, 0.7532], ["Mg", 0.4998, 0.5636, 0.7486], ["O", 0.7257, 0.2565, 0.794], ["O", 0.5822, 0.3177, 0.5604], ["O", 0.1273, 0.0745, 0.7319], ["Mg", 0.5613, 0.6655, 0.6229], ["N", 0.6959, 0.3921, 0.6403], ["Ti", 0.0082, 0.5326, 0.8351], ["O", 0.464, 0.6514, 0.8062], ["Mg", 0.4235, 0.3221, 0.5345], ["O", 0.9411, 0.5725, 0.5002], ["O", 0.8961, 0.3704, 0.4582], ["N", 0.2858, 0.4046, 0.6906], ["O", 0.4363, 0.413, 0.7703], ["O", 0.4415, 0.1297, 0.5194], ["Mg", 0.2487, 0.2054, 0.9393], ["O", 0.1699, 0.5693, 0.8071], ["O", 0.6962, 0.0087, 0.8395], ["Ti", 0.5549, 0.7994, 0.5276], ["Mg", 0.0014, 0.7753, 0.8938], ["Mg", 0.1258, 0.728, 0.7907], ["O", 0.5685, 0.6488, 0.8874], ["O", 0.5491, 0.7369, 0.7383], ["Mg", 0.0639, 0.3349, 0.7572], ["Mg", 0.6061, 0.3699, 0.7815], ["O", 0.2454, 0.0351, 0.9476], ["O", 0.2127, 0.2997, 0.7881], ["N", 0.6455, 0.671, 0.5022], ["Mg", 0.2816, 0.8902, 0.9144], ["O", 0.6822, 0.1144, 0.4936], ["O", 0.2488, 0.0108, 0.4975], ["Mg", 0.7541, 0.3325, 0.5803], ["Ti", 0.4092, 0.7714, 0.7641], ["O", 0.7336, 0.6814, 0.6039], ["Mg", 0.5809, 0.5436, 0.937], ["Mg", 0.6626, 0.9055, 0.7955], ["O", 0.4402, 0.9556, 0.6471], ["Mg", 0.248, 0.1423, 0.7673], ["O", 0.0671, 0.2015, 0.9487]]}, "structure_after_r2scan": {"lattice_angstrom": [[11.81, 0.0, 0.0], [0.0, 11.81, 0.0], [0.0, 0.0, 32.425]], "sites_fractional": [["In", 0.9721, 0.9634, 0.4398], ["In", 0.2378, 0.2591, 0.4473], ["In", 0.9639, 0.5086, 0.4418], ["In", 0.2825, 0.7488, 0.4576], ["In", 0.4282, 0.9959, 0.4726], ["In", 0.7601, 0.2463, 0.4658], ["In", 0.5265, 0.5341, 0.4725], ["In", 0.7266, 0.7538, 0.4504], ["P", 0.1209, 0.3931, 0.4069], ["P", 0.369, 0.124, 0.4115], ["P", 0.1363, 0.8627, 0.4097], ["P", 0.3919, 0.6167, 0.4125], ["P", 0.6199, 0.3749, 0.4218], ["P", 0.87, 0.1262, 0.4095], ["P", 0.6003, 0.8944, 0.4131], ["P", 0.8541, 0.645, 0.4011], ["In", 0.9989, 0.2505, 0.3649], ["In", 0.2482, 0.0001, 0.3635], ["In", 0.0038, 0.7526, 0.3614], ["In", 0.2603, 0.5073, 0.364], ["In", 0.5035, 0.2541, 0.3681], ["In", 0.7409, 0.9938, 0.3657], ["In", 0.503, 0.7539, 0.3657], ["In", 0.7369, 0.4892, 0.366], ["P", 0.125, 0.125, 0.3187], ["P", 0.375, 0.375, 0.3187], ["P", 0.125, 0.625, 0.3187], ["P", 0.375, 0.875, 0.3187], ["P", 0.625, 0.125, 0.3187], ["P", 0.875, 0.375, 0.3187], ["P", 0.625, 0.625, 0.3187], ["P", 0.875, 0.875, 0.3187], ["In", 0.0, 0.0, 0.2732], ["In", 0.25, 0.25, 0.2732], ["In", 0.0, 0.5, 0.2732], ["In", 0.25, 0.75, 0.2732], ["In", 0.5, 0.0, 0.2732], ["In", 0.75, 0.25, 0.2732], ["In", 0.5, 0.5, 0.2732], ["In", 0.75, 0.75, 0.2732], ["P", 0.125, 0.375, 0.2276], ["P", 0.375, 0.125, 0.2276], ["P", 0.125, 0.875, 0.2276], ["P", 0.375, 0.625, 0.2276], ["P", 0.625, 0.375, 0.2276], ["P", 0.875, 0.125, 0.2276], ["P", 0.625, 0.875, 0.2276], ["P", 0.875, 0.625, 0.2276], ["In", 0.0, 0.25, 0.1821], ["In", 0.25, 0.0, 0.1821], ["In", 0.0, 0.75, 0.1821], ["In", 0.25, 0.5, 0.1821], ["In", 0.5, 0.25, 0.1821], ["In", 0.75, 0.0, 0.1821], ["In", 0.5, 0.75, 0.1821], ["In", 0.75, 0.5, 0.1821], ["P", 0.125, 0.125, 0.1366], ["P", 0.375, 0.375, 0.1366], ["P", 0.125, 0.625, 0.1366], ["P", 0.375, 0.875, 0.1366], ["P", 0.625, 0.125, 0.1366], ["P", 0.875, 0.375, 0.1366], ["P", 0.625, 0.625, 0.1366], ["P", 0.875, 0.875, 0.1366], ["In", 0.997, 0.0045, 0.0891], ["In", 0.2517, 0.2456, 0.0903], ["In", 0.0133, 0.4927, 0.0911], ["In", 0.2492, 0.7472, 0.0911], ["In", 0.5096, 0.9906, 0.0904], ["In", 0.7501, 0.2483, 0.0896], ["In", 0.5068, 0.4927, 0.0919], ["In", 0.7453, 0.7563, 0.09], ["P", 0.1468, 0.3796, 0.0416], ["P", 0.3765, 0.1106, 0.0464], ["P", 0.1188, 0.8708, 0.0442], ["P", 0.3766, 0.6143, 0.0491], ["P", 0.6301, 0.3736, 0.041], ["P", 0.8728, 0.13, 0.04], ["P", 0.6288, 0.8783, 0.0387], ["P", 0.8817, 0.6236, 0.0527], ["In", 0.9926, 0.2782, 0.0014], ["In", 0.2785, 0.9588, 0.0032], ["In", 0.9693, 0.761, 0.0026], ["In", 0.3148, 0.4675, 0.992], ["In", 0.5041, 0.2318, 0.0019], ["In", 0.7538, 0.0127, 0.9856], ["In", 0.5318, 0.6993, 0.0042], ["In", 0.7748, 0.5074, 0.0007], ["O", 0.2407, 0.1135, 0.6506], ["Ti", 0.9756, 0.0491, 0.7634], ["O", 0.0115, 0.0325, 0.6474], ["Mg", 0.9154, 0.7831, 0.7611], ["O", 0.1196, 0.1321, 0.5618], ["O", 0.388, 0.4803, 0.8688], ["Mg", 0.7878, 0.5237, 0.63], ["O", 0.3294, 0.6221, 0.7344], ["Mg", 0.5878, 0.9283, 0.6067], ["Mg", 0.834, 0.4629, 0.7547], ["Ti", 0.7763, 0.754, 0.65], ["O", 0.5956, 0.2728, 0.7173], ["Mg", 0.8534, 0.2556, 0.8192], ["N", 0.4129, 0.8284, 0.4961], ["O", 0.024, 0.3531, 0.5508], ["O", 0.9489, 0.4729, 0.6498], ["Mg", 0.5185, 0.3751, 0.6133], ["O", 0.9149, 0.42, 0.9718], ["Mg", 0.5343, 0.0263, 0.918], ["O", 0.0627, 0.5897, 0.5788], ["O", 0.9337, 0.4034, 0.7993], ["Mg", 0.2331, 0.8518, 0.5394], ["Mg", 0.1477, 0.1969, 0.8411], ["O", 0.2539, 0.2657, 0.5086], ["O", 0.8487, 0.8469, 0.7057], ["Ti", 0.7539, 0.9823, 0.5129], ["Mg", 0.9488, 0.1914, 0.558], ["Mg", 0.7391, 0.1919, 0.7345], ["Ti", 0.0057, 0.458, 0.5939], ["O", 0.5746, 0.0908, 0.6019], ["Ti", 0.0095, 0.618, 0.701], ["Mg", 0.0332, 0.6689, 0.5258], ["Mg", 0.381, 0.6024, 0.5644], ["O", 0.8086, 0.2755, 0.8773], ["Ti", 0.5197, 0.5432, 0.8471], ["O", 0.3754, 0.31, 0.9623], ["Mg", 0.2237, 0.4339, 0.8896], ["O", 0.9848, 0.92, 0.7945], ["Mg", 0.3809, 0.1157, 0.8561], ["N", 0.2846, 0.2658, 0.8761], ["Mg", 0.7292, 0.4182, 0.8767], ["O", 0.3647, 0.8634, 0.7272], ["Mg", 0.5004, 0.7991, 0.8923], ["O", 0.3626, 0.0905, 0.7302], ["Mg", 0.6078, 0.1868, 0.6518], ["Mg", 0.0864, 0.0419, 0.9256], ["O", 0.8127, 0.2633, 0.5286], ["O", 0.0799, 0.7297, 0.7331], ["Mg", 0.2885, 0.2744, 0.6392], ["O", 0.0556, 0.4578, 0.8834], ["Mg", 0.6211, 0.129, 0.8294], ["O", 0.1648, 0.5941, 0.667], ["O", 0.164, 0.7377, 0.5023], ["Ti", 0.2681, 0.1003, 0.5373], ["O", 0.5075, 0.4738, 0.6927], ["Mg", 0.1723, 0.2948, 0.563], ["O", 0.873, 0.2275, 0.6122], ["O", 0.6248, 0.884, 0.9212], ["O", 0.2327, 0.0373, 0.8232], ["O", 0.8083, 0.3417, 0.7154], ["O", 0.1419, 0.3761, 0.6184], ["O", 0.0816, 0.8709, 0.5775], ["Mg", 0.8225, 0.7004, 0.8401], ["Ti", 0.6539, 0.4092, 0.6946], ["Mg", 0.454, 0.3202, 0.9024], ["Mg", 0.2995, 0.9881, 0.6867], ["O", 0.8417, 0.0564, 0.7377], ["N", 0.678, 0.6344, 0.9715], ["O", 0.6001, 0.1232, 0.9647], ["O", 0.8561, 0.8662, 0.971], ["O", 0.8327, 0.8969, 0.4723], ["Ti", 0.1365, 0.4231, 0.6762], ["O", 0.7247, 0.6216, 0.6777], ["O", 0.7338, 0.0922, 0.6718], ["Mg", 0.8954, 0.3148, 0.665], ["O", 0.5382, 0.1714, 0.8836], ["Mg", 0.8969, 0.4054, 0.5175], ["Mg", 0.3665, 0.5445, 0.6671], ["Mg", 0.4034, 0.0989, 0.6151], ["N", 0.6059, 0.9714, 0.7384], ["Ti", 0.7283, 0.9575, 0.7015], ["O", 0.4527, 0.2483, 0.6504], ["O", 0.8337, 0.5411, 0.8615], ["O", 0.4672, 0.8735, 0.7996], ["Mg", 0.3057, 0.6696, 0.9395], ["Mg", 0.858, 0.0704, 0.63], ["Mg", 0.5063, 0.8302, 0.6905], ["O", 0.7612, 0.7548, 0.7879], ["O", 0.0855, 0.4861, 0.731], ["O", 0.407, 0.9603, 0.8838], ["Mg", 0.9241, 0.1912, 0.907], ["O", 0.9845, 0.1801, 0.7926], ["O", 0.9687, 0.7104, 0.6559], ["O", 0.4336, 0.5824, 0.9601], ["Mg", 0.0353, 0.515, 0.9427], ["O", 0.8961, 0.7601, 0.543], ["N", 0.6462, 0.9044, 0.5414], ["Mg", 0.3259, 0.8877, 0.8341], ["Mg", 0.2342, 0.7326, 0.7009], ["O", 0.838, 0.7986, 0.8871], ["O", 0.4713, 0.1109, 0.803], ["O", 0.4989, 0.736, 0.5753], ["O", 0.1116, 0.8926, 0.896], ["O", 0.9956, 0.657, 0.8227], ["Mg", 0.789, 0.6295, 0.5439], ["O", 0.8601, 0.8859, 0.6209], ["Ti", 0.3327, 0.823, 0.6241], ["O", 0.2717, 0.7264, 0.5833], ["Mg", 0.9958, 0.8762, 0.6677], ["Mg", 0.7441, 0.768, 0.9396], ["Mg", 0.2598, 0.4692, 0.7501], ["Mg", 0.5786, 0.1476, 0.5454], ["Mg", 0.097, 0.138, 0.6803], ["O", 0.887, 0.6127, 0.7361], ["O", 0.0458, 0.2882, 0.6953], ["Mg", 0.3166, 0.3635, 0.8178], ["O", 0.2658, 0.7583, 0.801], ["N", 0.2041, 0.8503, 0.6545], ["O", 0.4141, 0.4892, 0.5188], ["O", 0.0341, 0.1079, 0.8728], ["Mg", 0.4307, 0.3109, 0.7092], ["O", 0.8428, 0.4744, 0.5739], ["O", 0.8006, 0.0829, 0.926], ["O", 0.326, 0.2386, 0.5809], ["O", 0.4135, 0.7149, 0.6571], ["Mg", 0.6794, 0.2163, 0.9177], ["O", 0.3356, 0.7441, 0.8847], ["Mg", 0.7086, 0.6606, 0.7385], ["Mg", 0.0797, 0.9691, 0.8422], ["O", 0.6112, 0.3841, 0.9194], ["O", 0.2981, 0.982, 0.5779], ["Mg", 0.3099, 0.6331, 0.8393], ["O", 0.4423, 0.5207, 0.6118], ["O", 0.3315, 0.8219, 0.9668], ["Mg", 0.7616, 0.9488, 0.8877], ["N", 0.658, 0.8529, 0.6597], ["Ti", 0.4644, 0.0074, 0.7614], ["Mg", 0.1474, 0.0135, 0.6096], ["Mg", 0.1237, 0.7028, 0.6181], ["Ti", 0.9317, 0.8825, 0.571], ["O", 0.6125, 0.4306, 0.8336], ["O", 0.013, 0.6761, 0.9489], ["O", 0.2099, 0.5205, 0.9423], ["O", 0.8758, 0.0235, 0.5496], ["O", 0.6668, 0.4956, 0.7519], ["Mg", 0.4948, 0.5455, 0.7477], ["O", 0.7076, 0.2316, 0.7931], ["O", 0.572, 0.31, 0.5597], ["O", 0.1084, 0.0575, 0.7331], ["Mg", 0.5556, 0.6478, 0.6235], ["N", 0.6843, 0.3783, 0.6399], ["Ti", 0.9715, 0.5094, 0.8406], ["O", 0.4585, 0.6258, 0.8057], ["Mg", 0.4128, 0.3187, 0.5343], ["O", 0.9279, 0.5642, 0.501], ["O", 0.8924, 0.3604, 0.4589], ["N", 0.2779, 0.3871, 0.6906], ["O", 0.4236, 0.3945, 0.7699], ["O", 0.4304, 0.122, 0.5191], ["Mg", 0.242, 0.2132, 0.9378], ["O", 0.2147, 0.517, 0.8108], ["O", 0.6895, 0.9852, 0.8374], ["Ti", 0.5486, 0.7847, 0.5254], ["Mg", 0.9926, 0.7815, 0.9053], ["Mg", 0.1351, 0.6571, 0.7858], ["O", 0.578, 0.6423, 0.8839], ["O", 0.5426, 0.7159, 0.7383], ["Mg", 0.0514, 0.3219, 0.7587], ["Mg", 0.594, 0.3498, 0.78], ["O", 0.2415, 0.0458, 0.9471], ["O", 0.1976, 0.2753, 0.7866], ["N", 0.6424, 0.6622, 0.4996], ["Mg", 0.2773, 0.8972, 0.9162], ["O", 0.6734, 0.103, 0.4949], ["O", 0.237, 0.0042, 0.4969], ["Mg", 0.7436, 0.3217, 0.5804], ["Ti", 0.4043, 0.7508, 0.765], ["O", 0.7282, 0.6681, 0.6026], ["Mg", 0.5756, 0.5408, 0.9359], ["Mg", 0.6523, 0.8805, 0.7944], ["O", 0.4331, 0.9415, 0.6449], ["Mg", 0.2351, 0.1204, 0.7671], ["O", 0.0587, 0.2018, 0.948]]}, "definitions": "The barrier for holes is the channel's valence edge less the insulator's, and that for electrons is the insulator's conduction edge less the channel's. By our own rule, the glass's valence edge passes over one filled level for every 20 anions, which in oxides usually puts it 0.2 to 0.7 eV under the highest, and with nitrogen can put it further. Its conduction edge passes over up to as many empty levels that are spread over fewer than ten atoms.", "run_times": ["r²SCAN and HSE06 on the channel's crystal in our DFT code (8 atoms): 28 s on 16 vCPUs (AMD EPYC).", "melt, quench and vibrations of the glass with PET-MAD, 6 runs (118 atoms): 1,181 to 2,520 s each on 4 vCPUs (AMD EPYC, Intel Xeon).", "r²SCAN relaxation of the glass in our DFT code, 6 runs (118 atoms): 210 to 645 s each on 16 vCPUs (AMD EPYC, Intel Xeon).", "levels of the glass in our DFT code, once with HSE06 and twice with dielectric-dependent PBE0, 6 runs (118 atoms): 359 to 879 s each on 16 vCPUs (AMD EPYC, Intel Xeon).", "melt and quench of the insulator on the channel with PET-MAD, 10 runs (271 atoms): 895 to 1,420 s each on 16 vCPUs (AMD EPYC, Intel Xeon).", "r²SCAN relaxation of the stack in our DFT code, 10 runs (271 atoms): 214 to 830 s each on 16 vCPUs (AMD EPYC, Intel Xeon)."]}